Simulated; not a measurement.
{"formula": "NaIn2PuBr6", "space_group": "R3", "property": "refractive index and optical absorption", "method": {"name": "r²SCAN+rVV10 by independent particles, moved to HSE06's gap, without excitons, local fields, phonons or spin–orbit coupling", "program": "dft", "known_error": "We have no test on magnets, and in our tests on 54 other crystals with direct gaps over 1.2 eV, it missed the refractive index measured below the gap by 3% on average."}, "notes": ["Spin–orbit coupling, which is left out, splits a partly filled f shell, and may change the gap and this spectrum markedly.", "The onsets share the error of HSE06's gap. We have no test on such magnets, and in our tests on four magnetic dioxides of actinides HSE06 missed the measured gap by 0.3 eV on average.", "Coordinates of k are in the reciprocal axes of the conventional cell.", "The remaining notes are on the crystal's structure and ground state.", "A partly filled 5f shell has several states in r²SCAN, and a calculation can end in one that is up to 0.1 eV per atom above the lowest, with another gap and another ranking of the magnetic orders.", "r²SCAN puts the filled 5f levels of plutonium too high and the empty ones too low, so the real gap may be much wider than r²SCAN's, as it was by 1.5 to 2 eV in our tests of three dioxides.", "With spin–orbit coupling a gap in r²SCAN+rVV10 is usually too narrow, so it needn't be nearer the real one than the gap without.", "r²SCAN+rVV10 can choose the wrong magnetic order, or give one to a crystal that really has none."], "caution": "Some of these results are doubtful; see the notes after them.", "structure": {"cell": {"a": 7.937, "c": 18.821}, "sites": [["Na", "3a", 0, 0, 0], ["In", "3a", 0, 0, 0.2212], ["In", "3a", 0, 0, 0.7282], ["Pu", "3a", 0, 0, 0.5048], ["Br", "9b", 0.0099, 0.4157, 0.7616], ["Br", "9b", 0.0228, 0.6084, 0.2649]], "relaxed_in": "r²SCAN+rVV10", "starting_structure": "a calculated one from the Alexandria database"}, "values": {"refractive_index_at_long_wavelengths": 1.89, "electronic_permittivity": 3.57, "refractive_index_at_589_nm": 1.94, "refractive_index_at_589_nm_by_polarisation": {"across c": 1.95, "along c": 1.92}, "birefringence_at_long_wavelengths": 0.032, "birefringence_at_589_nm": 0.036, "abbe_number": 26, "onset_of_direct_absorption_at_1_per_μm_eV": 4.05, "onset_above_band_gap_eV": 1.05, "onset_of_direct_absorption_at_10_per_μm_eV": 5.19, "direct_absorption_at_589_nm_per_μm": 0, "efficiency_of_an_ideal_solar_cell_0.5_μm_thick_by_direct_absorption_percent": 0.9}, "ground_state": {"method": "r²SCAN+rVV10", "program": "dft", "energy_above_hull_meV_per_atom": 39, "magnetic_order": "ferromagnetic", "kind_of_order_is_decided_in_this_method": false}, "notes_on_the_results": {"notes": ["Every transition is moved up by 1.95 eV, which makes the least direct gap 3.03 eV, as in HSE06. The band gap in HSE06 is 3.00 eV, and without phonons nothing is absorbed between the two.", "The transition across r²SCAN+rVV10's least direct gap, at the zone-boundary point k = (0.5, 0, 0.5), is forbidden or nearly so: its Kane energy 2|p|²/m is under 0.01 eV. The first transition at that point whose mean Kane energy is 1 eV or more lies 3.00 eV higher.", "Direct absorption that is under 1 per μm, but can still matter in a thick piece, begins at the least direct gap of 3.03 eV.", "Some polarisation reaches 1 per μm at 3.29 eV, but from 3.63 to 3.83 eV none does, and only at 4.14 eV do they all. By axis, it is first reached at 4.03 eV across c and 3.31 eV along c. In between, the strongest absorption falls back to 0.05 per μm, at 3.48 eV.", "Up to 10 eV, the mean ε₂, smoothed by 0.1 eV, has peaks of 0.20 at 4.2 eV, 4.5 at 6.2 eV and 6.6 at 7.4 eV.", "Sunlight (AM1.5G) offers 1.9 mA/cm² above the band gap of 3.00 eV, of which a film 500 nm thick on a mirror, with no reflection at its front, absorbs 0.4. With only the radiative loss of a perfect absorber with that gap, a film's efficiency would be 0.9%. That is as uncertain as the absorption near the edge.", "The shift exceeds the gap that it corrects, so the strength of the absorption near the edge is uncertain. Where that absorption is strong, the index is uncertain too, even at long wavelengths. In a magnet one shift for all transitions is crude, and those within an ion's own shell, which colour many such crystals, are missing. Its magnetic order, with its orbitals, has less symmetry than the given structure, and so adds to any difference between polarisations. Domains, or warmth, would average that part out. With Pu, spin–orbit coupling could lower the edge by anything from almost nothing to about 1.2 eV, and no value from this spectrum is corrected for that. If p, d or f levels of Pu form a band edge, spin–orbit coupling mixes them, which can brighten a weak or forbidden transition, though not one that parity forbids, and can shrink the spread between polarisations. r²SCAN+rVV10 misplaces the f levels of Pu, so the transitions from or to them are unreliable.", "The order of its spins splits polarisations that the given structure makes alike, so the spread of the onsets is unsure, and the birefringence may owe something to that order.", "A weaker band lies below the main absorption, and the onset at 1 per μm may be either's.", "The remaining notes are on the crystal's structure and ground state.", "The ground state's moments on plutonium are the spins alone, without the orbital moments that spin–orbit coupling brings. The real moments on plutonium, and their order, may be quite different, or they may vanish.", "The magnetic order is undecided, since the lowest states are too close to rank with confidence.", "A distortion to a lower symmetry strains the crystal by up to 0.4% and shifts atoms by up to 0.02 Å, which is averaged out in the structure that is given."]}, "run_times": {"this_property": ["HSE06 single point with band energies, 2 runs (10 atoms, 3×3×3 k-mesh, bands at 8 k-points, spin-polarised): 9.6 to 11 min each on 16 vCPUs (Intel Xeon).", "PBEsol+U single point, 2 runs (10 atoms, 12 k-points, spin-polarised): 31 s to 3.9 min each on 4 vCPUs (Intel Xeon).", "PBEsol+U search for the lowest filling of the orbitals (10 atoms, 12 k-points, spin-polarised, light settings): 5.0 min on 4 vCPUs (Intel Xeon).", "r²SCAN+rVV10 single point with independent-particle optics, 2 runs (10 atoms, 5×5×5 k-mesh, spin-polarised): 8.1 min (1 k-point for the optics, 30 empty bands) and 27 min (71 empty bands, k·p interpolation between the k-points) on 16 vCPUs (Intel Xeon).", "Together these used 16 vCPU-hours."]}}